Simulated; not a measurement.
{"formula": "Mg7Pt2Au2", "space_group": "Imm2", "property": "orbital make-up of the electronic states", "method": {"name": "r²SCAN, with Löwdin's projections of the states", "program": "our DFT code", "known_error": "In our tests on 61 crystals, our DFT code and VASP agreed within 0.05 eV on a centre and 1 point on a share nine times in ten, but another choice of orbitals often changes a share by 10 to 60% of itself, and typically moves a centre by 0.1 eV, or by 0.3 for an early metal's d and 0.7 for a metal's p."}, "notes": ["Our DFT code projects the states on free atoms' orbitals, made orthogonal by Löwdin's method, and our own script averages over energy, so counts and shares are approximate.", "A shell's centre is the mean energy of the middle 80% of its filled states, over all its element's atoms, and its marks are the means around their 10% and 90% points. Its count includes its share of the bonds, so a formally empty shell has one too.", "Energies are from the Fermi level, and states are counted down to −12 eV. A shell may have gaps between its marks, so its centre is a mean and needn't be a level. Weight in a distant band can pull a mark far out, and the centre too.", "Densities of states are of both spins, and are converged to about 5%, except beside narrow peaks and in dips. Those at the Fermi level are averaged over about 0.1 eV, so beside a steep edge they take in its tail.", "These states are calculated without spin–orbit coupling, which would split Au 5d and Pt 5d."], "caution": "Some of these results are doubtful; see the notes after them.", "values": {"filled_shells": {"Pt 5d": {"electrons_per_atom": 9.5, "centre_eV": -3.27, "lower_mark_eV": -4.3, "upper_mark_eV": -2.4}, "Au 5d": {"electrons_per_atom": 9.8, "centre_eV": -5.07, "lower_mark_eV": -5.7, "upper_mark_eV": -4.0}}, "states_at_the_fermi_level_per_eV_per_atom": 0.3, "mean_states_per_eV_per_atom_in_ranges_from_the_fermi_level": {"−1.5 to 0 eV": 0.31, "−0.3 to 0 eV": 0.32, "0 to 0.3 eV": 0.29, "0 to 1.5 eV": 0.27}, "shares_at_the_fermi_level_percent": {"Pt 5d": 7, "Au 5d": 2, "the rest": 90}, "states_at_the_fermi_level_per_eV_per_atom_of_its_element": {"Pt 5d": 0.12, "Au 5d": 0.036}}, "structure": {"cell": {"a": 4.273, "b": 12.548, "c": 7.457}, "sites": [["Mg", "2a", 0, 0, 0], ["Mg", "4d", 0, 0.1399, 0.3566], ["Mg", "4d", 0, 0.3282, 0.5833], ["Mg", "4d", 0, 0.358, 0.1609], ["Pt", "4d", 0, 0.2082, 0.8835], ["Au", "2a", 0, 0, 0.6379], ["Au", "2b", 0, 0.5, 0.8027]], "relaxed_in": "r²SCAN", "starting_structure": "a calculated one from the Alexandria database"}, "ground_state": {"method": "r²SCAN", "program": "our DFT code", "energy_above_hull_meV_per_atom": 14, "magnetic_order": "none"}, "notes_on_the_results": {"notes": ["Within 1.5 eV of the Fermi level the density of states, per eV and atom and averaged over about 0.1 eV, is highest (0.38) at −0.65 eV. Within 1.5 eV of the Fermi level it is lowest (0.19) at the upper end of that range.", "The rest of the states lies in shells that aren't named, such as most elements' outer s, or in no orbital, as between the atoms. At the Fermi level it is so large that the named shells are a poor description. Most metals' empty p shells aren't projected on, so their neighbours' counts and shares take in part of that weight."]}, "run_times": {"this_property": ["Our DFT code, r²SCAN single point with density of states (11 atoms, 9×9×9 k-mesh, 16×16×16 k-mesh for the density of states): 94 s on 16 vCPUs (AMD EPYC)."]}}